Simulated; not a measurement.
{"formula": "OsGa3", "space_group": "P4_2/mnm", "property": "point defect", "of": {"defect": "Os vacancy"}, "method": {"name": "r²SCAN supercell at one k-point, searched from several starting structures in PBEsol, corrected for its size, and set against HSE06's band edges", "program": "VASP 6.6.1, with our DFT code for the band edges and the permittivity, and pydefect 0.10.1 for the correction"}, "notes": ["Charges from +2 to −4 were calculated, in a supercell of 64 atoms whose images lie 11.4 Å apart. There, at one mean-value k-point, away from Γ, VASP relaxed 17 defect structures with PBEsol, and then, with r²SCAN, the best at each charge that the defect held. A relaxation stops, often at its first step in the second functional, once it is predicted to gain under 4 meV more in the first or 8 meV in the second, and that gain is counted. One that runs out of steps may have up to 50 meV left. The size correction (after Kumagai and Oba) uses a static permittivity of 27 to 31 by axis.", "The remaining notes are on the crystal's structure and ground state.", "In an intermetallic compound, boride, carbide or silicide of a transition metal, the gap in r²SCAN can be too wide as well as too narrow."], "caution": "Some of these results are doubtful; see the notes after them.", "values": {"host_band_gap_eV": 1.15, "stable_charges": null, "transition_levels": [{"charges": "0/-2", "above_valence_band_eV": 0.68, "below_conduction_band_eV": 0.46}], "formation_energy_with_fermi_level_at_valence_band_top_eV": {"0": 2.16, "-2": 3.53, "-3": 5.06, "-4": 6.71}, "formation_energy_with_fermi_level_in_mid_gap_eV": 2.16, "growth_for_these_energies": {"favours_the_defect": "most", "chemical_potentials_from_elements_at_0_K_eV": {"Os": -1.18}, "in_equilibrium_with": ["elemental Ga"]}, "opposite_growth": {"chemical_potentials_from_elements_at_0_K_eV": {"Os": 0.0}, "in_equilibrium_with": ["elemental Os"], "adds_to_formation_energy_eV": 1.18}}, "structure": {"cell": {"a": 6.483, "c": 6.788}, "sites": [["Os", "4f", 0.161, 0.161, 0], ["Ga", "4c", 0, 0.5, 0], ["Ga", "8j", 0.3456, 0.3456, 0.266]], "relaxed_in": "r²SCAN", "starting_structure": "a calculated one from the Materials Project"}, "ground_state": {"method": "r²SCAN", "program": "our DFT code", "energy_above_hull_meV_per_atom": 0, "magnetic_order": "none"}, "notes_on_the_results": {"notes": ["Aligned by the mean electrostatic potential, HSE06's valence-band top lies 0.15 eV below r²SCAN's, and its conduction-band bottom 0.10 eV above r²SCAN's, whose gap is 0.89 eV with the supercell's settings. These values leave out spin–orbit coupling, which hardly changes the ground state's gap. Unless it is said below, a deep level stays put while those edges move, so its depth changes by that edge's shift.", "The level (0/−2) is where those two charges cross, but the charge −1 may be stable between them, since its hole might trap itself in so polar a crystal, and no distortion that would trap it was calculated. The charge of 0 may not be stable at all, since the state at a charge of −1 may lie lower.", "At a charge of 0, its 8 nearest Ga (at first 2.43 to 2.59 Å away) move about 0.1 Å inwards, and its nearest Os (at first 2.95 Å away) moves about 0.05 Å inwards. At a charge of −2, its 8 nearest Ga (at first 2.43 to 2.59 Å away) move by up to 0.3 Å inwards, and its nearest Os (at first 2.95 Å away) moves about 0.05 Å outwards.", "These further numbers aren't settled. A state at a charge of +2 isn't counted, since a carrier is too loosely held for this method to be trusted on its energy. A state at a charge of −1 isn't counted, since a carrier might trap itself more deeply. If they are counted, then by r²SCAN's own states, at +2, +1, 0, −1, −2, −3 and −4, (+2/0) lies 0.14 eV above the valence-band top, and the metastable (−1/−2) lies 0.51 eV below the conduction-band bottom. A carrier in a wide orbital is counted from its band edge there, and moves with it from r²SCAN to HSE06. The energy of so spread a hole depends on the cell. At its one k-point, the perfect crystal's highest filled level lies 0.11 eV below the valence-band top.", "A separate search, for the crystal's doping limits, found this defect lower, with a formation energy at the valence-band top of 1.89 eV at a charge of +2. So which charges are stable isn't settled, nor is any level or energy that this undercuts.", "These numbers aren't settled, and are only for information. The charges that came out stable are 0 and −2.", "At a charge of −3 and −4, where it isn't stable, the last carriers may be the band's own, which only so small a cell holds near the defect. The size correction reaches 1.6 eV, so the energy at a charge of −4 is less sure."], "on_the_method": {"known_error": "This sort of defect wasn't checked systematically, but donors' levels deeper than 0.1 eV were 0.4 eV from measured ones on average, and anion vacancies' 0.6 eV; formation energies were 0.5 eV off for Schottky and Frenkel pairs, nearly all in halides, and a like calculation of neutral oxygen vacancies was 0.8 eV off."}}, "run_times": {"this_property": ["Our DFT code, r²SCAN single point (16 atoms, 36 k-points): 8 s on 4 vCPUs (AMD EPYC).", "Our DFT code, HSE06 single point with band energies (16 atoms, 54 k-points, bands at 4 k-points): 3.7 min on 16 vCPUs (Intel Xeon).", "Our DFT code, r²SCAN single point with band energies (16 atoms, 5×5×5 k-mesh, bands at 4 k-points): 21 s on 4 vCPUs (Intel Xeon).", "Our DFT code, r²SCAN DFPT Γ-point phonons, permittivity and Born charges with their ground state (16 atoms, 5×5×5 k-mesh, further k-points of its own for the field's response): 2.9 min on 16 vCPUs (Intel Xeon).", "pydefect, finite-size charge corrections, 20 runs: 1 to 2 s each on 4 vCPUs (AMD EPYC), summing to 38 s.", "Its runs, timed or not, include those on the perfect crystal, and any on an element, but not those behind its hull of competing phases."]}}